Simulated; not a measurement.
{"formula": "Cs3SrIn3I8", "space_group": "R-3m", "property": "Bader charges", "method": {"name": "r²SCAN+rVV10, with Bader's analysis of the density", "program": "our DFT code", "known_error": "In our tests on over 100 crystals, our DFT code's and VASP's mean charges of an element differed by 0.01 e in the median, and by about 0.3 e at most, in perchlorates, where our DFT code's match a calculation with all the electrons."}, "notes": ["A Bader charge is not an oxidation state: in a salt it's usually smaller, and in an alloy it also counts how the atoms share the space.", "Our own script averages the atoms' charges, and gives any maximum of the density on a bond between two like atoms of a non-metal or metalloid to those atoms.", "The values leave out spin–orbit coupling.", "The remaining notes are on the crystal's structure and ground state.", "The gap of a halide in r²SCAN+rVV10 is typically 25 to 35% too narrow, by our tests."], "structure": {"cell": {"a": 9.963, "c": 26.551}, "sites": [["Cs", "9d", 0.5, 0, 0.5], ["Sr", "3a", 0, 0, 0], ["In", "9e", 0.5, 0, 0], ["I", "6c", 0, 0, 0.2593], ["I", "18h", 0.1577, 0.8423, 0.0699]], "relaxed_in": "r²SCAN+rVV10", "starting_structure": "a calculated one from the Alexandria database"}, "values": {"mean_charges_e": {"Cs": 0.81, "Sr": 1.54, "In": 0.65, "I": -0.74}, "mean_basin_volumes_Å3": {"Cs": 41.1, "Sr": 20.7, "In": 33.5, "I": 56.4}}, "ground_state": {"method": "r²SCAN+rVV10", "program": "our DFT code", "energy_above_hull_meV_per_atom": 70, "magnetic_order": "none"}, "notes_on_the_results": {"notes": ["The basins leave out 9% of the cell, where the density is under 0.001 electrons per bohr³."]}, "run_times": {"this_property": ["Our DFT code, r²SCAN+rVV10 single point with Bader charges (15 atoms, 4×4×4 k-mesh): 69 s on 4 vCPUs (Intel Xeon)."]}}